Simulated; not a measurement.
{"formula": "Ca2NiZn", "space_group": "R3m", "property": "relaxed structure and formation energy", "method": {"name": "r²SCAN+rVV10", "program": "dft", "known_error": "On layered crystals in our tests, it missed measured formation enthalpies by 0.08 eV per atom and volumes by 1.9% on average. Its competing phases and elements may have used any of our builds. Put on one zero, their energies agreed within 0.13 meV per atom in nine of ten, but about one magnetic run in fifty ended in another state."}, "notes": ["A learned potential took the relaxation's first steps, and DFT finished it. No distortion of lower symmetry was looked for, except any that an order of spins or orbitals brings, so the crystal may be unstable against one.", "The hull is built from a list of measured and predicted phases of these elements, in the same method. Most of those were relaxed by a learned potential and then loosely by DFT, which in a few left the potential's cell as it was.", "In our tests the cohesive energies of 22 transition metals missed by 0.4 eV per atom on average, and a compound carries its elements' errors in proportion.", "The states at the Fermi level are averaged over about 0.1 eV.", "A label such as Ca1 counts that element's sites, in the structure's order.", "The formation energy is relative to fcc Ca, ferromagnetic fcc Ni and hcp Zn."], "structure": {"cell": {"a": 4.107, "c": 21.632}, "sites": [["Ca", "3a", 0, 0, 0], ["Ca", "3a", 0, 0, 0.1754], ["Ni", "3a", 0, 0, 0.4206], ["Zn", "3a", 0, 0, 0.7545]], "relaxed_in": "r²SCAN+rVV10", "before_relaxation": {"source": "a calculated one from the Alexandria database", "space_group": "R3m", "cell": {"a": 4.169, "c": 21.597}, "sites": [["Ca", "3a", 0, 0, 0], ["Ca", "3a", 0, 0, 0.1763], ["Ni", "3a", 0, 0, 0.421], ["Zn", "3a", 0, 0, 0.7551]]}}, "values": {"formation_energy_eV_per_atom": -0.16, "energy_above_hull_meV_per_atom": 15, "cohesive_energy_eV_per_atom": 2.92, "band_gap_eV": 0.0, "states_at_fermi_level_per_eV_per_atom": 0.59, "unenhanced_sommerfeld_coefficient_mJ_per_K2_per_mol_of_atoms": 1.39, "density_g_per_cm3": 3.22, "volume_Å3_per_atom": 26.34, "magnetic_order": "none", "dimensions_of_bonding": 2, "is_polar": true, "nearest_neighbours_Å": {"Ni–Zn": 2.37, "Ca–Ni": 3.03, "Ca–Zn": 3.03}, "neighbours": {"Ca1": "3 Ni at 3.03 Å and 3 Zn at 3.04 Å", "Ca2": "3 Zn at 3.03 Å and 3 Ni at 3.04 Å", "Ni": "3 Zn at 2.37 Å and 6 Ca (3 at 3.03 and 3 at 3.04 Å)", "Zn": "3 Ni at 2.37 Å and 6 Ca (3 at 3.03 and 3 at 3.04 Å)"}, "shortest_distances_of_other_pairs_Å": {"Ca–Ca": 3.79}, "lowest_mixture_of_other_formulas": [{"formula": "Ca2Ni2Zn", "space_group": "Immm", "share_of_atoms": 0.625, "formation_energy_eV_per_atom": -0.184, "structure_is_from": "OQMD"}, {"formula": "Ca2Zn", "space_group": "I4/mmm", "share_of_atoms": 0.375, "formation_energy_eV_per_atom": -0.16, "structure_is_by_analogy": true}], "energy_above_that_mixture_meV_per_atom": 15}, "notes_on_the_results": {"notes": ["The strongest bonds, judged by their lengths, form layers, and the shortest contact between those is Ca–Ca at 4.16 Å.", "Another structure of this formula, one from Alexandria in space group P2_1/m, lies 8 meV per atom above the crystal.", "No lower state came from starting with parallel or opposed spins."]}, "run_times": {"relaxation_and_ground_state": ["The learned potential PET-OMat, first guess at the structure, which DFT may not use (4 atoms): 7 s on 4 vCPUs (Intel Xeon).", "r²SCAN+rVV10 single point, 7 runs: from 7 s (4 atoms, 338 k-points, light settings) to 24 s (8 atoms, 169 k-points, spin-polarised, light settings) on 4 vCPUs (AMD EPYC), summing to 89 s.", "r²SCAN+rVV10 single point, 2 runs (8 atoms, 196 k-points, spin-polarised, light settings): 11 s each on 16 vCPUs (AMD EPYC).", "r²SCAN+rVV10 relaxation (4 atoms, 392 k-points, 5 steps): 16 s on 4 vCPUs (AMD EPYC).", "r²SCAN+rVV10 relaxation (4 atoms, 2,048 k-points, 5 steps): 19 s on 16 vCPUs (AMD EPYC).", "r²SCAN+rVV10 single point with band energies (4 atoms, 500 k-points, bands at 213 k-points): 15 s on 4 vCPUs (AMD EPYC).", "Together these used 19 vCPU-minutes."]}}